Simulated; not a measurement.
{"formula": "MnTe", "space_group": "P6_3/mmc", "property": "magnetic ground state among collinear orders", "method": {"name": "r²SCAN", "program": "dft", "known_error": "On insulators without a U in our tests, it told rightly whether a magnet has a net moment or is an antiferromagnet in 124 of 135, missed measured ordered moments by 0.4 μB on average, and gave an order to 9 of 22 that really have none. Its competing phases and elements may have used any of our builds. Put on one zero, their energies agreed within 0.13 meV per atom in nine of ten, but about one magnetic run in fifty ended in another state."}, "notes": ["The moments are spins alone, and a site's is that within a sphere whose radius is about 0.4 of its atom's shortest bond.", "The values with spin–orbit coupling rest on a further run, with no atom moved and the spins started along c. All the others leave it out.", "A real form can lie above another if it is made at high pressure or temperature. DFT can also misrank two forms, as r²SCAN puts rutile above anatase, and hcp Co above bcc.", "With spin–orbit coupling a gap in r²SCAN is usually too narrow, so it needn't be nearer the real one than the gap without."], "caution": "Some of these results are doubtful; see the notes after them.", "values": {"magnetic_order": "antiferromagnetic", "kind_of_order_is_decided_in_this_method": true, "net_moment_μB_per_formula_unit": 0.0, "site_moments_μB": {"Mn": [4.38, -4.38]}, "with_spin_orbit": {"sizes_of_spin_moments_μB": {"Mn": 4.38}}, "without_it_on_the_same_k_points": {"sizes_of_spin_moments_μB": {"Mn": 4.38}}, "list_of_orders": [{"order": "the ground state's order (spins opposed in all of the Mn–Mn pairs at 3.38 Å, none at 4.18 Å, all at 5.37 Å and none at 7.23 Å)", "energy_meV_per_magnetic_atom": -137}, {"order": "spins opposed in all of the Mn–Mn pairs at 3.38 Å, 1/3 at 4.18 Å, 2/3 at 5.37 Å and 2/3 at 7.23 Å", "energy_meV_per_magnetic_atom": -121}, {"order": "spins opposed in all of the Mn–Mn pairs at 3.38 Å, 2/3 at 4.18 Å, 1/3 at 5.37 Å and 2/3 at 7.23 Å", "energy_meV_per_magnetic_atom": -101}, {"order": "spins opposed in all of the Mn–Mn pairs at 3.38 Å, 2/3 at 4.18 Å, 1/3 at 5.37 Å and 1/3 at 7.23 Å", "energy_meV_per_magnetic_atom": -99}, {"order": "parallel spins", "energy_meV_per_magnetic_atom": 0}]}, "structure": {"cell": {"a": 4.133, "c": 6.616}, "sites": [["Mn", "2a", 0, 0, 0], ["Te", "2c", "1/3", "2/3", 0.25]], "relaxed_in": "r²SCAN", "starting_structure": "a calculated one from the Materials Project"}, "measured": ["The measured magnetic order is antiferromagnetic, with ferromagnetic planes stacked antiferromagnetically along c (quoted by Kriegner et al., Nature Communications, 2016).", "The measured ordered moment of its Mn atoms is 4.62 μB, at 2 K, by neutron diffraction, on a single crystal (Pan et al., arXiv:2610.13444, 2026).", "A real order can be non-collinear, or repeat over a longer distance than any of the few arrangements that are calculated.", "An ordered moment that is measured by neutrons includes the orbital part, and in an antiferromagnet is lowered by zero-point fluctuations of the spins, while a calculated one is the spin within a sphere."], "ground_state": {"method": "r²SCAN", "program": "dft", "energy_above_hull_meV_per_atom": 48}, "notes_on_the_results": {"notes": ["By their coarse meshes of k-points, the list's energies can be several meV off.", "The crystal's relaxation began in space group Pnma with 8 atoms in the primitive cell, and ended within 0.03 Å of the higher symmetry of space group P6_3/mmc.", "The crystal lies 48 meV per atom above another structure of this formula, one from our own calculations in space group P4/nmm.", "Spins are opposed in all of the Mn–Mn pairs at 3.31 Å and in none at 4.13 Å. The spins form alternating (001) layers, 3.3 Å apart.", "This is the lowest state found from 21 collinear starts. The list's distances and energies, per Mn, are from rougher runs with fewer k-points, on the structure relaxed from parallel spins. With the two compared states relaxed and with the full k-points, this state lies 151 meV per Mn below parallel spins. The list leaves out further states, from −85 up. In the list, the state at 0 is a metal.", "Without a U, the gap in r²SCAN of a compound with moments on an open d shell can be several times too narrow."]}}